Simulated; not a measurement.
{"formula": "FeMoN2", "space_group": "P6_3/mmc", "property": "magnetic moments under pressure", "method": {"name": "r²SCAN, from cells of slightly less and more volume with the shape and atoms relaxed, at 0 K", "program": "dft", "known_error": "In our tests of r²SCAN on three strongly magnetic metals, the net moment's fall with pressure was within 12% of the measured one in two of them, but three times too small in YFe₂, and in 29 crystals whose d ln m/d ln V was 1 or more, another meta-GGA found no magnetic order in half, and typically differed by a factor of two in the rest."}, "notes": ["The remaining notes are on the crystal's structure and ground state.", "r²SCAN can give a metal moments that are too large, or that the real one lacks, and can choose the wrong order."], "caution": "Some of these results are doubtful; see the notes after them.", "structure": {"cell": {"a": 2.865, "c": 10.928}, "sites": [["Fe", "2a", 0, 0, 0], ["Mo", "2b", 0, 0, 0.25], ["N", "4f", "1/3", "2/3", 0.1303]], "relaxed_in": "r²SCAN", "starting_structure": "a calculated one from the Open Quantum Materials Database"}, "values": {"log_moment_slope_with_log_volume": 0.31, "hydrostatic_bulk_modulus_GPa": 279}, "ground_state": {"method": "r²SCAN", "program": "dft", "energy_above_hull_meV_per_atom": 0, "magnetic_order": "antiferromagnetic"}, "notes_on_the_results": {"notes": ["With 2% less and more volume (steps of 0.02 in ln V), and the shape and atoms relaxed, in the same magnetic order, the pressure changes by +5.75 and −5.41 GPa, which is a bulk modulus of 279 GPa. Each 1% of volume changes a by 0.33% and c by 0.34%.", "The integral of the spin density's size, which is 0.98 μB per atom, changes by −0.79% when squeezed and by +0.47% when stretched, so d ln m/d ln V is 0.31.", "Its elastic constants didn't settle whether the structure is mechanically stable, and these results are for it with its symmetry kept.", "The remaining notes are on the crystal's structure and ground state.", "The Fe ions lie on a symmetry axis and, by a rough count from the net moment, may have their d level partly filled, and no run started from a Jahn–Teller distortion that alternates from ion to ion. So r²SCAN could have missed a gap that needs such a distortion, or an order of the orbitals or charges."]}, "run_times": {"this_property": ["r²SCAN relaxation in a fixed cell, 5 runs (8 atoms, 1,445 k-points, spin-polarised): from 33 s (2 steps) to 61 s (3 steps) on 16 vCPUs (AMD EPYC), summing to 3.5 min."]}}